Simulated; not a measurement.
{"subject": "Diffusion of one Rh adatom on TiN(111), with a full layer of F in the places of the next N", "series": ["Adatoms on TiN(111), with a full layer of F in the places of the next N, in which the adatom changes"], "substrate": "The cell has Ti₄₈F₁₂N₃₆O₁₂ and one adatom, in 10.35 × 10.35 Å at 120°, and is 24.9 Å high. The slab was cut from the bulk crystal, with 7 atomic layers, of which 4 are Ti. The lowest 3 are held at the bulk's places. A held layer of O covers its back. Its lattice constants are r²SCAN+rVV10's. The full, ordered layer is an idealised ending. The clean slab was relaxed in each semilocal method, also from one random shake, which found nothing lower by over 0.02 eV.", "method": {"r²SCAN+rVV10": "Plane-wave PAW in the DFT code, with a cutoff of 570 eV (the middle of a smooth one), 3 × 3 k-points centred on Γ, Gaussian smearing of 0.15 eV extrapolated to zero, and a dipole correction. Sites and saddles were run without spin, unless a test of each found a lower magnetic state. Each site and saddle is converged to 0.03 eV/Å on DFT's own forces, and each saddle's DFT curvature along its path is negative or nearly zero, unless a doubt says otherwise. Forces had an SCF tolerance of 1e-6 eV an atom, which is looser than the default. Each energy had the default, and the program's search for lower electronic states.", "rev-vdW-DF2": "Converged in the same way in the same cell, with a cutoff of 510 eV. Its points began at r²SCAN+rVV10's, and it had no search of its own for other sites or paths.", "RPBE": "Converged in the same way in the same cell, with a cutoff of 510 eV. Its points began at r²SCAN+rVV10's, and it had no search of its own for other sites or paths.", "search": "The learned potential PET-MAD-S v1.6.0 and then PET-OMAD-S v1.0.0, corrected to this case's 7 r²SCAN+rVV10 points, proposed the structures. From 6 unlike places it found 1 site and traced 2 paths between sites. Exchange with the surface's atoms isn't covered. Every energy here is DFT's, but which sites a saddle joins, and the stability of each point in other directions, rest on that corrected potential.", "left_out": "The energies have no zero-point or thermal part, and no spin–orbit coupling. The cell is neutral, and the surface has no defects but those named."}, "known_errors": ["Against 87 measured barriers on flat faces, mostly of metals, r²SCAN+rVV10's median error is 26% (0.08 eV), more often too high than too low, which misses our mark of 20%. Between cases that share an adatom or a substrate and differ by over 0.1 eV, it has the right order in 169 of 186 pairs, with a mean error of 47% of the mean difference. The measurements have errors too, and those of different laboratories sometimes differ severalfold. Only 9 of them aren't on metals (Ge(001), Si(001), TiO2(110), graphene), and there the median error is 31% (0.09 eV), or 26% in PBEsol.", "Against 26 measured adsorption energies of metal atoms, nearly all on metals, r²SCAN+rVV10's median error is 26% (0.53 eV; always guessing the measured median gives 15%), and it binds too strongly in 21. That misses our mark of 10%.", "A harder search from other starts, begun on another potential, was made for 19 random cases of this sort (4 slower ones, on the less symmetric faces above all, had not ended, and may do worse). It changed 1 of 18 barriers by over 0.03 eV (+0.12 eV), and 3 more had a value in only one of the searches. Rearranged structures are only met by chance, and it met one over 0.1 eV below the usual search's lowest in 4 of those cases. In one its lowest site was 0.1 eV (3%) lower.", "Thicker or wider slabs of this sort weren't tried with an adatom."], "meanings": "An adsorption energy is from the clean slab and the free atom, and is negative where the atom binds. A barrier for hopping is the highest saddle on the lowest route that was found from the adatom's lowest site to a copy of it, less that site's energy. A structure counts as rearranged, and not as a site, if an atom of the slab has left its place, or if the adatom lies over 2 Å below where it would touch the slab from above (by covalent radii). The capping F isn't counted in that height, so a site may lie between the caps or under them. At a site no such F has come off the slab.", "doubts": ["Some of these results are doubtful; see the notes after them."], "energies_eV": {"adsorption energy": {"r²SCAN+rVV10": -2.37, "rev-vdW-DF2": -2.639, "RPBE": -1.643}, "adsorption energy in the rearranged structure": {"r²SCAN+rVV10": -2.658}}, "not_found": ["r²SCAN+rVV10 has no barrier for hopping in the easiest direction, as the paths that were tried lead down into a rearranged structure."], "agreement_between_methods": ["The adsorption energy spans 0.996 eV among these 3 methods, or 45% of their mean size.", "They agree on the sign of each energy that more than one of them gives."], "sites_and_saddles_in_r²SCAN+rVV10": {"lowest site": {"nearest_neighbours_A": "2 F at 2.10, 1 Ti at 2.22", "height_over_the_clean_slab's_outermost_atom_A": 0.66, "most_displaced_atom_of_the_slab": "F, by 0.79 Å", "adatom's_Bader_charge_e": -0.01, "adatom's_Hirshfeld_moment_muB": 0.0, "change_in_the_work_function_eV": -0.14, "atoms_around_the_adatom_A": "Rh 0.00 0.00 0.00; F -1.77 1.10 -0.21; F 1.84 -0.98 -0.21; Ti -0.54 -0.93 -1.95; Ti -0.53 1.95 -1.78; Ti 1.95 0.52 -1.78; F 1.33 2.30 -0.61; F -1.45 -2.50 -0.74; N 0.34 0.59 -3.04; Ti -3.04 0.63 -1.85; Ti 2.06 -2.31 -1.85; N -2.27 -0.91 -3.00; N 0.35 -2.42 -3.00; F -1.37 3.63 -0.72; F 3.83 0.63 -0.72; F -3.95 -0.90 -0.66; F 1.20 -3.87 -0.66"}, "rearranged structure": {"energy_over_the_lowest_site_eV": -0.288, "nearest_neighbours_A": "1 Ti at 2.10", "height_over_the_clean_slab's_outermost_atom_A": 0.88, "most_displaced_atom_of_the_slab": "F, by 3.41 Å, with its neighbours 1 Ti at 1.77 Å", "adatom's_Bader_charge_e": -0.81, "adatom's_Hirshfeld_moment_muB": 0.0, "change_in_the_work_function_eV": -0.11, "atoms_around_the_adatom_A": "Rh 0.00 0.00 0.00; Ti 1.05 -1.82 0.00; Ti 1.05 1.13 -2.11; Ti -1.50 -0.34 -2.11; F 0.15 2.78 -0.89; F -2.48 1.26 -0.89; F 1.23 -2.17 1.73; F 2.82 1.27 -0.87; F -2.52 -1.81 -0.87; F 2.84 -1.74 -0.80; F 0.09 -3.33 -0.81; N -0.70 1.21 -3.18; N 1.89 -0.26 -3.23; N -0.73 -1.77 -3.23; Ti -1.59 2.75 -2.13; Ti 3.57 -0.22 -2.17; Ti -1.59 -3.21 -2.17"}}, "clean_surface": {"work_function_eV": {"r²SCAN+rVV10": 4.28, "rev-vdW-DF2": 4.67, "RPBE": 4.54}, "top_layer's_d_band_centre_from_the_Fermi_level_eV": {"r²SCAN+rVV10": {"Ti": 0.63}}}, "free_atom": {"moment_muB": {"r²SCAN+rVV10": 3.0, "rev-vdW-DF2": 3.0, "RPBE": 3.0}}, "notes_on_the_results": {"doubts": ["The search met a structure in which the atom has gone beneath the surface, or displaced or reacted with its atoms, and which is 0.29 eV lower in r²SCAN+rVV10. So any barriers are those of a metastable adatom, and the barrier to that structure, which wasn't calculated, may be lower."]}, "run_times": ["r²SCAN+rVV10 relaxation of a clean slab (108 atoms): 615 s on 16 vCPUs (AMD EPYC).", "search for sites and paths on the learned potential PET-MAD-S v1.6.0 (109 atoms): 181 s on 8 vCPUs (Intel Xeon).", "r²SCAN+rVV10 single points that steer the search in the DFT code (109 atoms): 323 s on 16 vCPUs (AMD EPYC).", "search for sites and paths on the learned potential PET-OMAD-S v1.0.0, corrected to the DFT points so far, 2 runs (109 atoms): 163 to 178 s each on 8 vCPUs (AMD EPYC).", "r²SCAN+rVV10 points that settle a minimum, and its search for lower states, in the DFT code, 2 runs (109 atoms): 965 to 1,339 s each on 16 vCPUs (AMD EPYC, Intel Xeon 6975P-C).", "r²SCAN+rVV10 single point of a clean slab, with the search for lower states, in the DFT code (108 atoms): 613 s on 16 vCPUs (AMD EPYC).", "r²SCAN+rVV10 states of a free atom in the DFT code (1 atoms): 56 s on 8 vCPUs (AMD EPYC).", "rev-vdW-DF2 relaxation of a clean slab, 2 runs (108 atoms): 41 to 285 s each on 16 vCPUs (AMD EPYC).", "rev-vdW-DF2 single point of a clean slab, with the search for lower states, in the DFT code (108 atoms): 246 s on 16 vCPUs (AMD EPYC).", "rev-vdW-DF2 states of a free atom in the DFT code (1 atoms): 38 s on 8 vCPUs (AMD EPYC).", "rev-vdW-DF2 points that settle a minimum, and its search for lower states, in the DFT code (109 atoms): 337 s on 16 vCPUs (AMD EPYC).", "RPBE relaxation of a clean slab, 2 runs (108 atoms): 29 to 284 s each on 16 vCPUs (AMD EPYC).", "RPBE single point of a clean slab, with the search for lower states, in the DFT code (108 atoms): 239 s on 16 vCPUs (AMD EPYC).", "RPBE states of a free atom in the DFT code (1 atoms): 24 s on 8 vCPUs (AMD EPYC).", "RPBE points that settle a minimum, and its search for lower states, in the DFT code (109 atoms): 521 s on 16 vCPUs (Intel Xeon 6975P-C)."]}